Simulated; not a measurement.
{"formula": "Ti2Pd2InBi", "space_group": "I-42d", "property": "orbital make-up of the electronic states", "method": {"name": "r²SCAN, with Löwdin's projections of the states", "program": "our DFT code", "known_error": "In our tests on 61 crystals, our DFT code and VASP agreed within 0.05 eV on a centre and 1 point on a share nine times in ten, but another choice of orbitals often changes a share by 10 to 60% of itself, and typically moves a centre by 0.1 eV, or by 0.3 for an early metal's d and 0.7 for a metal's p."}, "notes": ["Our DFT code projects the states on free atoms' orbitals, made orthogonal by Löwdin's method, and our own script averages over energy, so counts and shares are approximate.", "A shell's centre is the mean energy of the middle 80% of its filled states, over all its element's atoms, and its marks are the means around their 10% and 90% points. Its count includes its share of the bonds, so a formally empty shell has one too.", "Energies are from the valence-band top, and states are counted down to −12 eV, or −17 for Ti 3d, In 5s, In 5p, Bi 6s and Bi 6p. A shell may have gaps between its marks, so its centre is a mean and needn't be a level. Weight in a distant band can pull a mark far out, and the centre too.", "The shares of the highest filled and the lowest empty state are means over any states that are degenerate with them. Those within 0.3 eV can differ, since a flatter band nearby can outweigh that state.", "The rest of the states lies in shells that aren't named, such as most elements' outer s, or in no orbital, as between the atoms. Most metals' empty p shells aren't projected on, so their neighbours' counts and shares take in part of that weight.", "These states are calculated without spin–orbit coupling, which would split Bi 6p and In 5p.", "The remaining notes are on the crystal's structure and ground state.", "Without spin–orbit coupling, the gap in r²SCAN of a compound of Pb, Bi or Po can be far wider than the real one, as it is in PbTe and Bi₂Te₃."], "values": {"filled_shells": {"Ti 3d": {"electrons_per_atom": 2.7, "centre_eV": -1.5, "lower_mark_eV": -4.5, "upper_mark_eV": -0.3}, "Pd 4d": {"electrons_per_atom": 9.2, "centre_eV": -3.89, "lower_mark_eV": -4.9, "upper_mark_eV": -2.8}, "In 5s": {"electrons_per_atom": 1.2, "centre_eV": -5.73, "lower_mark_eV": -7.1, "upper_mark_eV": -2.2}, "In 5p": {"electrons_per_atom": 2.6, "centre_eV": -2.06, "lower_mark_eV": -4.8, "upper_mark_eV": -0.4}, "Bi 6s": {"electrons_per_atom": 1.7, "centre_eV": -11.6, "lower_mark_eV": -12.0, "upper_mark_eV": -6.6}, "Bi 6p": {"electrons_per_atom": 3.7, "centre_eV": -3.26, "lower_mark_eV": -5.2, "upper_mark_eV": -0.9}}, "shares_within_0.3_eV_of_the_valence_band_top_percent": {"Ti 3d": 76, "In 5p": 13, "Pd 4d": 3, "Bi 6p": 2, "the rest": 5}, "shares_within_0.3_eV_of_the_conduction_band_bottom_percent": {"Ti 3d": 71, "Pd 4d": 13, "In 5p": 8, "Bi 6p": 5, "the rest": 3}, "shares_of_the_highest_filled_state_percent": {"Ti 3d": 91, "In 5p": 2, "Pd 4d": 1, "Bi 6p": 1, "the rest": 5}, "shares_of_the_lowest_empty_state_percent": {"Ti 3d": 64, "Pd 4d": 17, "In 5p": 12, "Bi 6p": 5, "the rest": 3}}, "structure": {"cell": {"a": 6.236, "c": 12.52}, "sites": [["Ti", "8c", 0, 0, 0.2439], ["Pd", "8d", 0.2456, 0.25, 0.125], ["In", "4a", 0, 0, 0], ["Bi", "4b", 0, 0, 0.5]], "relaxed_in": "r²SCAN", "starting_structure": "a calculated one from the Open Quantum Materials Database"}, "ground_state": {"method": "r²SCAN", "program": "our DFT code", "energy_above_hull_meV_per_atom": 31, "magnetic_order": "none"}, "run_times": {"this_property": ["Our DFT code, r²SCAN single point with density of states (12 atoms, 6×6×6 k-mesh, 10×10×10 k-mesh for the density of states): 40 s on 16 vCPUs (AMD EPYC)."]}}